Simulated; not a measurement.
{"formula": "Sr3Fe2NbO9", "space_group": "P-3m1", "property": "electric field gradients and quadrupole couplings", "method": {"name": "r²SCAN+U (U = 2.5 eV on Fe)", "program": "dft", "known_error": "In our tests on 74 crystals, none a known magnet or with a U, 83 quadrupole couplings lay typically 10% from the measured ones, but small ones can be far off, and in four salts with nearly degenerate d orbitals Fe's Mössbauer splittings were mostly 1.6 to 3 times too large."}, "notes": ["The gradients are for atoms at rest. Vzz is the tensor's principal value of largest size. A coupling is the size of eQVzz/h, for the isotope's tabulated quadrupole moment Q (Stone, IAEA, INDC(NDS)-0833, 2021). A site's number counts its element's sites in the structure's order.", "The gradients are those of the magnetic state, whose order, uneven filling of the orbitals or slight distortion can give a site a gradient or an asymmetry that the structure's symmetry forbids. Where it makes a site's atoms differ, the largest is given. An NQR line leaves out the hyperfine field of that order, which would split it.", "The remaining notes are on the crystal's structure and ground state.", "r²SCAN+U can choose the wrong magnetic order, or give one to a crystal that really has none."], "caution": "Some of these results are doubtful; see the notes after them.", "values": {"sites": {"Sr1": {"Vzz_1e21_V_per_m2": 1.3, "asymmetry": 0.0, "isotope": "87Sr", "quadrupole_coupling_size_MHz": 9.58, "highest_NQR_line_MHz": 1.6}, "Sr2": {"Vzz_1e21_V_per_m2": -0.4, "asymmetry": 0.0, "isotope": "87Sr", "quadrupole_coupling_size_MHz": 2.93, "highest_NQR_line_MHz": 0.488}, "Fe": {"Vzz_1e21_V_per_m2": -0.32, "asymmetry": 0.0}, "Nb": {"Vzz_1e21_V_per_m2": -0.97, "asymmetry": 0.0, "Vzz_axis": "along c", "isotope": "93Nb", "quadrupole_coupling_size_MHz": 7.47, "highest_NQR_line_MHz": 1.25}, "O1": {"Vzz_1e21_V_per_m2": 10.3, "asymmetry": 0.01, "isotope": "17O", "quadrupole_coupling_size_MHz": 6.37, "highest_NQR_line_MHz": 1.91}, "O2": {"Vzz_1e21_V_per_m2": 3.22, "asymmetry": 0.03, "isotope": "17O", "quadrupole_coupling_size_MHz": 1.99, "highest_NQR_line_MHz": 0.598}}}, "structure": {"cell": {"a": 5.559, "c": 6.838}, "sites": [["Sr", "1a", 0, 0, 0], ["Sr", "2d", "1/3", "2/3", 0.3216], ["Fe", "2d", "1/3", "2/3", 0.8391], ["Nb", "1b", 0, 0, 0.5], ["O", "3e", 0.5, 0, 0], ["O", "6i", 0.1668, 0.8332, 0.667]], "relaxed_in": "r²SCAN+U (U = 2.5 eV on Fe)", "starting_structure": "a calculated one from the Alexandria database"}, "ground_state": {"method": "r²SCAN+U", "program": "dft", "energy_above_hull_meV_per_atom": 13, "magnetic_order": "ferromagnetic", "kind_of_order_is_decided_in_this_method": false}, "notes_on_the_results": {"notes": ["By Löwdin's projections, Nb's d orbitals hold 3.13 electrons, and dxy + dx²−y² − (dxz + dyz)/2 − dz² is 0.00, with z along the axis of Vzz. These counts move charge from anions to cations, so they compare only between sites with like neighbours, and to about 0.03 electron. A positive imbalance makes Vzz more positive, but uneven p orbitals, which aren't counted, often outweigh it.", "At Sr1, Sr2, Fe, O1 and O2, a coarser mesh of k-points may change the gradient by up to a quarter, or by 0.04 × 10²¹ V/m² where it is small.", "The remaining notes are on the crystal's structure and ground state.", "The magnetic order is undecided, since the lowest states are too close to rank with confidence.", "The Fe ions lie on a symmetry axis and, by a rough count from the net moment, may have their d level partly filled, and no run started from a Jahn–Teller distortion that alternates from ion to ion. So r²SCAN+U could have missed a gap that needs such a distortion, or an order of the orbitals or charges.", "The electrons with a U may settle in several states, and this is the lowest that a search found in this cell.", "The crystal comes out as a metal with its U, which suits insulators: a U favours moments, and an order of charges or orbitals that would open a gap can be missed."]}, "run_times": {"this_property": ["r²SCAN+U single point with electric field gradients, 2 runs (15 atoms, spin-polarised): 18 s (486 k-points) and 32 s (1,152 k-points) on 16 vCPUs (AMD EPYC).", "r²SCAN+U single point (15 atoms, 1,152 k-points, spin-polarised): 56 s on 16 vCPUs (AMD EPYC).", "Together these used 28 vCPU-minutes."]}}